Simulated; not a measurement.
{"formula": "MgIn6Br8", "space_group": "R-3", "property": "orbital make-up of the electronic states", "method": {"name": "r²SCAN+rVV10, with Löwdin's projections of the states", "program": "our DFT code", "known_error": "In our tests on 61 crystals, our DFT code and VASP agreed within 0.05 eV on a centre and 1 point on a share nine times in ten, but another choice of orbitals often changes a share by 10 to 60% of itself, and typically moves a centre by 0.1 eV, or by 0.3 for an early metal's d and 0.7 for a metal's p."}, "notes": ["Our DFT code projects the states on free atoms' orbitals, made orthogonal by Löwdin's method, and our own script averages over energy, so counts and shares are approximate.", "A shell's centre is the mean energy of the middle 80% of its filled states, over all its element's atoms, and its marks are the means around their 10% and 90% points. Its count includes its share of the bonds, so a formally empty shell has one too.", "Energies are from the valence-band top, and states are counted down to −17 eV. A shell may have gaps between its marks, so its centre is a mean and needn't be a level. Weight in a distant band can pull a mark far out, and the centre too.", "The shares of the highest filled and the lowest empty state are means over any states that are degenerate with them. Those within 0.3 eV can differ, since a flatter band nearby can outweigh that state.", "The rest of the states lies in shells that aren't named, such as most elements' outer s, or in no orbital, as between the atoms. Most metals' empty p shells aren't projected on, so their neighbours' counts and shares take in part of that weight.", "These states are calculated without spin–orbit coupling, which would split Br 4p and In 5p.", "The remaining notes are on the crystal's structure and ground state.", "The gap of a halide in r²SCAN+rVV10 is typically 25 to 35% too narrow, by our tests."], "caution": "The crystal's structure or ground state is in some doubt; see the notes after the results.", "values": {"filled_shells": {"In 5s": {"electrons_per_atom": 1.9, "centre_eV": -2.38, "lower_mark_eV": -4.9, "upper_mark_eV": -0.2}, "In 5p": {"electrons_per_atom": 0.9, "centre_eV": null, "lower_mark_eV": null, "upper_mark_eV": -0.7}, "Br 4p": {"electrons_per_atom": 5.4, "centre_eV": -2.43, "lower_mark_eV": -4.3, "upper_mark_eV": -0.9}}, "shares_within_0.3_eV_of_the_valence_band_top_percent": {"Br 4p": 45, "In 5s": 45, "In 5p": 9, "the rest": 1}, "shares_within_0.3_eV_of_the_conduction_band_bottom_percent": {"In 5p": 79, "Br 4p": 8, "In 5s": 2, "the rest": 11}, "shares_of_the_highest_filled_state_percent": {"In 5s": 47, "Br 4p": 44, "In 5p": 8, "the rest": 1}, "shares_of_the_lowest_empty_state_percent": {"In 5p": 80, "Br 4p": 6, "In 5s": 1, "the rest": 12}}, "structure": {"cell": {"a": 9.694, "c": 18.17}, "sites": [["Mg", "3a", 0, 0, 0], ["In", "18f", 0.0104, 0.3957, 0.9193], ["Br", "6c", 0, 0, 0.2972], ["Br", "18f", 0.0183, 0.7827, 0.9172]], "relaxed_in": "r²SCAN+rVV10", "starting_structure": "a calculated one from the Alexandria database"}, "ground_state": {"method": "r²SCAN+rVV10", "program": "our DFT code", "energy_above_hull_meV_per_atom": 45, "magnetic_order": "none"}, "notes_on_the_results": {"notes": ["Part of In 5p lies far down, among the s bands, which pull its lower mark down to −14.6 eV, and can pull its centre too, which comes out at −4.12 eV, so neither is given as a value.", "The remaining notes are on the crystal's structure and ground state.", "The crystal's relaxation moved far from the starting structure."]}, "run_times": {"this_property": ["Our DFT code, r²SCAN+rVV10 single point with density of states (15 atoms, 4×4×4 k-mesh, 8×8×8 k-mesh for the density of states): 20 s on 16 vCPUs (AMD EPYC)."]}}